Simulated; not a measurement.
{"formula": "LaMgZn", "space_group": "Pmma", "property": "plasma frequency and Fermi velocity", "method": {"name": "r²SCAN", "program": "The DFT code and BoltzTraP2 26.3.1", "known_error": "In our tests on 28 metals, its plasma frequencies missed the measured ones by 13% in the median and were mostly too high, most of all in the magnets Fe and FeSn, at 1.7 and 2.6 times the measured."}, "notes": ["BoltzTraP2 interpolated the bands from 1542 irreducible k-points. The sums over the Fermi surface are at 300 K, without spin–orbit coupling. The plasma frequency is Drude's, unscreened. All electrons are taken to have one mean free path λ, which isn't calculated. Correlations that make electrons heavier are left out."], "structure": {"cell": {"a": 5.049, "b": 3.467, "c": 8.706}, "sites": [["La", "2e", 0.25, 0, 0.2168], ["Mg", "2f", 0.25, 0.5, 0.585], ["Zn", "2f", 0.25, 0.5, 0.9105]], "relaxed_in": "r²SCAN", "starting_structure": "a calculated one from the Alexandria database"}, "values": {"plasma_frequency_eV": 4.07, "rms_fermi_velocity_1e5_m_per_s": 4.73, "resistivity_times_mean_free_path_1e-16_ohm_m2": 14.6, "lowest_plasma_frequency_eV": 3.17, "highest_plasma_frequency_eV": 5.39, "resistivity_times_mean_free_path_along_best_axis_1e-16_ohm_m2": 8.59, "resistivity_times_mean_free_path_along_worst_axis_1e-16_ohm_m2": 23.0}, "ground_state": {"method": "r²SCAN", "program": "dft", "energy_above_hull_meV_per_atom": 69, "magnetic_order": "none"}, "notes_on_the_results": {"notes": ["The plasma frequency is 5.39 eV along b, 3.26 along a and 3.17 along c, with a root mean square of 4.07. On their own k-mesh, these sums have 0.72 states per eV and atom at the Fermi level.", "The resistivity times λ is 8.59 × 10⁻¹⁶ Ω m² along b, 22.1 along a and 23.0 along c, with a harmonic mean of 14.6.", "The remaining notes are on the crystal's structure and ground state.", "The crystal lies 69 meV per atom above another structure of this formula, one built by analogy with a form of YMgZn, in space group P-62m."]}, "run_times": {"this_property": ["r²SCAN single point with band energies (6 atoms, 288 k-points, bands at 100 k-points): 16 s on 4 vCPUs (Intel Xeon).", "r²SCAN single point with band energies, 6 runs (6 atoms, 288 k-points): from 5 s (bands at 245 k-points) to 40 s (bands at 1,542 k-points) on 16 vCPUs, summing to 84 s.", "BoltzTraP2, band interpolation and Boltzmann transport, 4 runs (6 atoms): from 4 s (5 bands, 100 irreducible k-points) to 22 s (6 bands, 1,542 irreducible k-points) on 4 vCPUs (AMD EPYC), summing to 38 s.", "Together these used 26 vCPU-minutes."]}}